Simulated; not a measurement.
{"formula": "BaSr15", "space_group": "P4/mmm", "property": "electric field gradients and quadrupole couplings", "method": {"name": "r²SCAN", "program": "dft", "known_error": "In our tests on 74 crystals, none a known magnet or with a U, 83 quadrupole couplings lay typically 10% from the measured ones, but small ones can be far off, and in four salts with nearly degenerate d orbitals Fe's Mössbauer splittings were mostly 1.6 to 3 times too large."}, "notes": ["The gradients are those of the magnetic state, whose order, uneven filling of the orbitals or slight distortion can give a site a gradient or an asymmetry that the structure's symmetry forbids."], "caution": "Some of these results are doubtful; see the notes after them.", "structure": {"cell": {"a": 6.125, "c": 24.692}, "sites": [["Ba", "1a", 0, 0, 0], ["Sr", "1b", 0, 0, 0.5], ["Sr", "1c", 0.5, 0.5, 0], ["Sr", "1d", 0.5, 0.5, 0.5], ["Sr", "2g", 0, 0, 0.2527], ["Sr", "2h", 0.5, 0.5, 0.2529], ["Sr", "4i", 0, 0.5, 0.1287], ["Sr", "4i", 0, 0.5, 0.3765]], "relaxed_in": "r²SCAN", "starting_structure": "a guess, made by putting other elements into another crystal's structure, and relaxing or resizing it with learned potentials"}, "values": {"sites": null}, "ground_state": {"method": "r²SCAN", "program": "dft", "energy_above_hull_meV_per_atom": 9, "magnetic_order": "ferromagnetic"}, "notes_on_the_results": {"notes": ["The gradients are for atoms at rest. Vzz is the tensor's principal value of largest size, in 10²¹ V/m², and η its asymmetry. C_Q is the size of eQVzz/h, for ¹³⁷Ba, which has spin 3/2 and Q = +236 mb (Stone, IAEA, INDC(NDS)-0833, 2021). A site's number counts its element's sites in the structure's order. None is given as a value, since a gradient at Ba didn't settle.", "The gradient at Ba didn't settle, since its Vzz of about +0.11 changes by 0.06 on a coarser mesh of k-points.", "Vzz at other sites: Sr1 +0.07, Sr2 −1.22, Sr3 +0.12, Sr4 −0.09, Sr5 +0.03, Sr6 +0.18, Sr7 +0.05. Vzz at Sr1, Sr3, Sr4 and Sr5 is unsure, since it changes much with the k-points.", "At another element's site that isn't called unsure, a coarser mesh of k-points may change the gradient by up to a quarter, or by 0.04 × 10²¹ V/m² where it is small.", "The remaining notes are on the crystal's structure and ground state.", "DFT often gives a metal weak moments that the real one lacks, so this one's may not be real."]}, "run_times": {"this_property": ["r²SCAN single point with electric field gradients, 2 runs (16 atoms, spin-polarised): 13 min (98 k-points) and 20 min (256 k-points) on 16 vCPUs (AMD EPYC)."]}}